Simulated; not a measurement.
{"formula": "Cs4PbBr6", "space_group": "R-3c", "property": "the electronic and static permittivities, Born charges and optical vibrations at Γ", "method": {"name": "the dielectric response, starting from the crystal as relaxed in PBE0", "program": "our DFT code", "run_in": "PBE0", "by_quantity": ["birefringence: PBE0, of the electrons alone, at long wavelengths; in size", "refractive index: PBE0, of the electrons alone, at long wavelengths"], "in_general": "Perturbation theory gives the electronic permittivity and, except in most magnets, the Born charges. Where it can't take the ground state's functional, another stands in. Harmonic vibrations give the ions' part. Against measurements, r²SCAN's electronic permittivity was typically 5% off (HSE06's 2%), at worst 31% high or 66% low, and the top frequency 3%. Across 120 crystals, r²SCAN's static permittivity was typically 4% off below 20, and 21% above. Our DFT code gives the electrons' response and force constants. A repeat uses VASP. Our own scripts take slopes where runs give only forces or Berry phases, impose symmetry and sum rules, find the modes, and apply Gonze and Lee's formulas.", "caveats": ["Our DFT code calculated the response to a field and the vibrations at Γ by perturbation theory in PBE0, for the relaxed crystal. The force constants come from a coarser k-mesh than usual, and are corrected by the change that r²SCAN shows between the two. The field's k-mesh was a little too coarse. So the response is corrected by two thirds of the change that r²SCAN shows from that mesh to a converged one, since HSE06's electronic permittivity changed by about that share in our tests.", "Those differ slightly, which adds to the error of any difference between the runs, and can by itself fail a check."]}, "structure": {"cell": {"a": 13.965, "c": 17.472}, "sites": [["Cs", "6a", 0, 0, 0.25], ["Cs", "18e", 0.3754, 0, 0.25], ["Pb", "6b", 0, 0, 0], ["Br", "36f", 0.0286, 0.1904, 0.3989]], "relaxed_in": "PBE0", "starting_structure": "a measured one from the Crystallography Open Database"}, "values": {"electronic_permittivity": 2.83, "static_permittivity": 8.8, "refractive_index": 1.681, "birefringence": 0.012, "lowest_optical_vibration_at_Γ_in_cm⁻¹": 20, "highest_vibration_at_Γ_without_the_longitudinal_shift_in_cm⁻¹": 120, "highest_vibration_at_Γ_with_the_longitudinal_shift_in_cm⁻¹": 124}, "notes_on_the_results": {"notes": ["Our DFT code calculated the response to a field and the vibrations at Γ by perturbation theory in PBE0, for the relaxed crystal. The force constants come from a coarser k-mesh than usual, and are corrected by the change that r²SCAN shows between the two. The field's k-mesh was a little too coarse. So the response is corrected by two thirds of the change that r²SCAN shows from that mesh to a converged one, since HSE06's electronic permittivity changed by about that share in our tests. Uncorrected, its mean is 2.81.", "Electronic permittivity ε∞, with the ions held: 2.81 in the plane of a and b and 2.85 along c, with a mean of 2.83. Well below the gap and above the vibrations, the mean gives a refractive index of 1.681, and the birefringence is 0.012, with the higher index for a field along c.", "Born charges in e, as means over directions: Cs1 +1.22 (principal values +0.95, +0.95 and +1.76), Cs2 +1.30 (principal values +1.09, +1.25 and +1.57), Pb +3.00, Br −1.35 (principal values −2.09, −1.02 and −0.96).", "Static permittivity, with the ions free and the cell held: 8.88 in the plane of a and b and 8.69 along c, with a mean of 8.81. Of the 5.99 that the ions add to the mean, 1.07 comes from the vibration at 49 cm⁻¹ (kinetic energy 50% Br and 46% Cs), 1.07 from that at 78 cm⁻¹ (56% Br, 23% Cs and 21% Pb) and 1.06 from that at 85 cm⁻¹ (52% Pb and 41% Br). The lowest vibration that adds 0.1 or more is at 35 cm⁻¹ (83% Cs and 13% Br), and adds 0.28. The polar vibrations' mean frequency, weighted by what each adds and taken over inverse squares, is 55 cm⁻¹.", "Optical vibrations at Γ, without the longitudinal shift, run from 20 to 120 cm⁻¹, and number 63. The lowest one's kinetic energy is 66% Cs and 34% Br, and the highest one's 100% Br. With the field that a long polar wave brings, the highest frequency in any direction is 124 cm⁻¹, and that vibration's kinetic energy is 59% Br, 27% Pb and 14% Cs."]}, "run_times": {"this_calculation": ["Our DFT code, PBE0 DFPT Γ-point phonons with their ground state (22 atoms, 4 k-points): 11 min on 32 vCPUs (AMD EPYC).", "Our DFT code, r²SCAN DFPT Γ-point phonons with their ground state, 2 runs (22 atoms): 28 s (4 k-points) and 3.2 min (3×3×3 k-mesh) on 16 vCPUs (AMD EPYC).", "Our DFT code, PBE0 single point (22 atoms, 4 k-points): 17 s on 16 vCPUs (Intel Xeon).", "Our DFT code, PBE0 DFPT permittivity and Born charges with their ground state (22 atoms, 4 k-points): 7.1 min on 32 vCPUs (Intel Xeon).", "Our DFT code, r²SCAN DFPT permittivity and Born charges with their ground state (22 atoms, 4 k-points): 1.7 min on 16 vCPUs (Intel Xeon).", "Our DFT code, r²SCAN DFPT permittivity and Born charges with their ground state (22 atoms, 3×3×3 k-mesh, 3×3×3 k-mesh for the density and further k-points of its own for the field's response): 32 s on 16 vCPUs (AMD EPYC).", "Together these used 11 vCPU-hours."]}}